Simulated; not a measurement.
{"formula": "CsAsS", "space_group": "C2/m", "property": "Bader charges", "method": {"name": "r²SCAN+rVV10, with Bader's analysis of the density", "program": "our DFT code", "known_error": "In our tests on over 100 crystals, our DFT code's and VASP's mean charges of an element differed by 0.01 e in the median, and by about 0.3 e at most, in perchlorates, where our DFT code's match a calculation with all the electrons."}, "notes": ["A Bader charge is not an oxidation state: in a salt it's usually smaller, and in an alloy it also counts how the atoms share the space.", "Our own script averages the atoms' charges, and gives any maximum of the density on a bond between two like atoms of a non-metal or metalloid to those atoms."], "caution": "The crystal's structure or ground state is in some doubt; see the notes after the results.", "structure": {"cell": {"a": 12.781, "b": 3.975, "c": 7.939, "beta": 105.29}, "sites": [["Cs", "4i", 0.0851, 0, 0.3101], ["As", "4i", 0.3174, 0, 0.0361], ["S", "4i", 0.3601, 0, 0.3206]], "relaxed_in": "r²SCAN+rVV10", "starting_structure": "a calculated one from the Alexandria database"}, "values": {"mean_charges_e": {"Cs": 0.79, "As": 0.15, "S": -0.94}, "mean_basin_volumes_Å3": {"Cs": 36.7, "As": 28.1, "S": 32.5}}, "ground_state": {"method": "r²SCAN+rVV10", "program": "our DFT code", "energy_above_hull_meV_per_atom": 50, "magnetic_order": "none"}, "notes_on_the_results": {"notes": ["The remaining notes are on the crystal's structure and ground state.", "At its size, the gap in r²SCAN+rVV10 is typically 20 to 40% too narrow, by our tests, and can be under half the real one."]}, "run_times": {"this_property": ["Our DFT code, r²SCAN+rVV10 single point with Bader charges (6 atoms, 225 k-points): 27 s on 4 vCPUs (Intel Xeon)."]}}